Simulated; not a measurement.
{"material": "amorphous Ge₁₅As₁₁Se₅₅S₁₉", "nominal_atomic_percent": {"As": 11.0, "Ge": 15.0, "S": 19.0, "Se": 55.0}, "how_its_cells_were_made": "A learned potential (a NEP) cooled 6 melts of about 100 atoms (starting temperature 1200 K) at 0.7 K/ps, under 0.3 GPa, and another, PET-MAD, annealed them. VASP, in r²SCAN+rVV10 without spin, then relaxed each glass's atoms and volume at 0 K. The melts were cooled under a load, which was chosen to bring six trial glasses near their measured densities. So fast a quench leaves more disorder than a real glass has, and the composition may really crystallise or unmix.", "cells": 6, "density": {"method": "The volume that VASP's r²SCAN+rVV10 gave after the learned potential's quench.", "known_error": "It was about 4% under the measured density in 32 chalcogenide glasses and films.", "g_per_cm3": 3.84}, "thermal_conductivity": {"method": "Calculated by the harmonic theory of Allen and Feldman, in r²SCAN+rVV10 without spin, by our plane-wave PAW DFT code. That relaxed each cell's atoms again at its volume, to 0.003 eV/Å, and found its force constants by perturbation theory, at 300 eV and Γ. They were interpolated to 4×4×4 wavevectors, with the long-ranged forces of the Born charges. A mode's diffusivity sums its couplings to the others by the heat flux, and we gave that sum's delta function a Gaussian's standard deviation of 0.42 to 0.45 meV, which is four spacings of the lower half of the modes. The modes have Bose–Einstein statistics, and the structure is frozen at every temperature. Anharmonicity, the long free paths of sound waves, any electrons' heat and a film's interfaces are left out.", "known_error": "It usually reads low, and it failed its check on changes. For about 35 chalcogenide glasses and films at room temperature, it gave a median of about 0.75 of the measured value, and 0.6 to 1.15 for eight in ten. Most bulk selenides read about 0.7, as did Ge₂Sb₂Te₅, the best-measured film, while one laboratory's films and two Te-rich glasses mostly read high. It followed the changes among bulk Ge–Ga–Se glasses, but among like tellurides it did worse than assuming none. Other temperatures are unchecked, and many such glasses soften or crystallise below 600 K.", "numerical_tests": "In tests on about ten chalcogenide cells, another k-point moved the value at 300 K by up to 4%, and the recommended 500 eV by about 1% at most. Leaving out the Born charges' forces lowered it by 2 to 6%. VASP's force constants, with our own sum, gave 7% more in one cell. Twice the atoms moved GeSe₂'s by −1 ± 3%.", "cautions": ["Some of these results are doubtful; see the notes after them."], "at_300_k_w_per_m_k": 0.131, "its_standard_error_over_the_cells": 0.002, "by_cell_at_300_k_w_per_m_k": {"1": 0.126, "2": 0.139, "3": 0.134, "4": 0.131, "5": 0.125, "6": 0.132}, "thermal_diffusivity_at_300_k_mm2_per_s": 0.101, "by_temperature_w_per_m_k": {"100 K": 0.119, "150 K": 0.126, "200 K": 0.129, "250 K": 0.13, "300 K": 0.131, "400 K": 0.132, "500 K": 0.133, "600 K": 0.133}, "notes_on_the_results": {"cautions": ["In cell 5, some interpolated modes away from Γ are imaginary, and are left out."]}}, "minimum_thermal_conductivity": {"method": "Cahill and Pohl's formula, for comparison, with the speeds of sound from Voigt's averages of VASP's r²SCAN+rVV10 elastic constants. For those a learned potential proposed how the ions follow a strain.", "known_error": "It reads high. For about 35 chalcogenides, the value at 300 K was a median 1.3 times the measured one, and 1.1 to 2.1 for eight in ten. Such cells' Young's moduli average about 14% under the measured ones, so the speeds are probably a little low.", "longitudinal_and_transverse_speeds_km_per_s": [2.13, 1.15], "at_300_k_w_per_m_k": 0.25, "at_high_temperature_w_per_m_k": 0.26}, "thermodynamics": {"method": "Our harmonic sums over the same r²SCAN+rVV10 modes of our DFT code, at constant volume.", "known_error": "They weren't checked against measurements. They leave out anharmonicity, expansion, the glass transition and the configurational entropy.", "heat_capacity_j_per_g_k": {"100 K": 0.233, "150 K": 0.284, "200 K": 0.312, "250 K": 0.328, "300 K": 0.338, "400 K": 0.348, "500 K": 0.353, "600 K": 0.356}, "vibrational_entropy_at_300_k_j_per_k_and_mole_of_atoms": 39.1, "zero_point_energy_mev_per_atom": 30.8}, "vibrations": {"method": "Our sums over the same harmonic r²SCAN+rVV10 modes and Allen–Feldman diffusivities of our DFT code, with the cells pooled. A participation ratio is 1 where all atoms share a mode's energy equally.", "known_error": "They weren't checked against measurements. In four cells of various glasses, VASP's wavenumbers agreed within about 5 cm⁻¹ (root mean square). So small a cell describes the lowest band poorly, and overstates a localised mode's participation ratio.", "columns": ["per cent of the modes", "their mean diffusivity in mm²/s", "per cent of the conductivity at 300 K", "their mean participation ratio at Γ", "per cent of the infrared intensity at Γ, by the Born charges of every cell"], "by_wavenumber_per_cm": {"0 to 50": [16.0, 0.285, 48.4, 0.43, 0.6], "50 to 100": [22.5, 0.142, 33.5, 0.41, 2.7], "100 to 150": [16.3, 0.066, 11.0, 0.3, 4.3], "150 to 200": [5.8, 0.017, 1.0, 0.11, 3.9], "200 to 250": [12.2, 0.019, 2.2, 0.11, 24.7], "250 to 300": [13.3, 0.021, 2.5, 0.11, 22.6], "300 to 350": [4.9, 0.012, 0.5, 0.05, 14.6], "350 to 400": [7.7, 0.012, 0.8, 0.05, 24.5], "400 to 450": [1.1, 0.003, 0.0, 0.03, 2.1], "450 to 500": [0.2, 0.0, 0.0, 0.02, 0.1]}}, "dielectric_response": {"method": "Perturbation theory in r²SCAN+rVV10 by our DFT code, on one shifted k-point, with the ions' part from the harmonic modes at Γ. One soft mode can dominate that part in a cell, so these are medians over every cell.", "known_error": "These weren't checked against measurements, and defect levels in a quenched cell's gap can inflate them. In 99 chalcogenide cells the electronic constant was a median 6% above that of a method in VASP, and the static one 9%.", "electronic_dielectric_constant": 6.16, "static_dielectric_constant": 7.88, "mean_born_charges_e": {"As": 1.76, "Ge": 2.45, "S": -1.1, "Se": -0.63}}, "run_times": ["r²SCAN+rVV10 relaxation, perturbation theory with a field and Allen–Feldman sums in our DFT code, 6 runs (98 to 102 atoms): 833 to 1,115 s each on 16 vCPUs (AMD EPYC)."]}